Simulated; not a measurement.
{"formula": "C18H14Cl4CuN4O10", "space_group": "P-1", "property": "refractive index and optical absorption", "method": {"name": "r²SCAN+rVV10 by independent particles, moved to HSE06's gap, without excitons, local fields, phonons or spin–orbit coupling", "program": "dft", "known_error": "We have no test on magnets, and in our tests on 54 other crystals with direct gaps over 1.2 eV, it missed the refractive index measured below the gap by 3% on average."}, "notes": ["In a magnet one shift for all transitions is crude, and those within an ion's own shell, which colour many such crystals, are missing. Local fields, which are strong in a molecule or a molecular ion, would lower the index most along its bonds, and can halve the birefringence, though they hardly changed a carbonate's.", "The onsets share the error of HSE06's gap. In our tests on nine magnetic oxides of copper, HSE06's gap was always wider than the measured one, by 1.4 eV on average.", "Coordinates of k are in the reciprocal axes of the conventional cell.", "The remaining notes are on the crystal's structure and ground state.", "r²SCAN binds monovalent Cu in oxides too weakly against divalent Cu and the metal, by about 0.1 eV for each Cu atom in our test against measurement. So it makes Cu₂O unstable against CuO and Cu, though the real one is stable. r²SCAN binds monovalent Cu in halides too weakly against divalent Cu and the metal, by 0.3 to 0.5 eV for each Cu atom in our tests against measurement. So it makes the real CuCl, CuBr and CuI unstable, and halides with less Cu too stable.", "Without a U, the gap in r²SCAN+rVV10 of a compound with moments on an open d shell can be several times too narrow.", "r²SCAN+rVV10 can choose the wrong magnetic order, or give one to a crystal that really has none."], "caution": "Some of these results are doubtful; see the notes after them.", "structure": {"cell": {"a": 8.08, "b": 8.521, "c": 9.115, "alpha": 68.8, "beta": 69.87, "gamma": 69.06}, "sites": [["Cu", "1a", 0, 0, 0], ["C", "2i", 0.1046, 0.1683, 0.4707], ["C", "2i", 0.154, 0.6654, 0.9683], ["C", "2i", 0.1914, 0.6694, 0.1178], ["C", "2i", 0.2241, 0.5129, 0.9206], ["C", "2i", 0.2726, 0.9609, 0.3485], ["C", "2i", 0.2986, 0.5218, 0.2034], ["C", "2i", 0.3383, 0.3609, 0.0026], ["C", "2i", 0.3325, 0.9286, 0.4818], ["C", "2i", 0.3835, 0.3688, 0.1506], ["O", "2i", 0.0532, 0.8078, 0.8982], ["O", "2i", 0.1193, 0.8127, 0.1568], ["O", "2i", 0.2803, 0.056, 0.8374], ["O", "2i", 0.4039, 0.2204, 0.9669], ["O", "2i", 0.4915, 0.2399, 0.2168], ["N", "2i", 0.1305, 0.1098, 0.345], ["N", "2i", 0.2261, 0.0599, 0.5549], ["H", "2i", -0.0002, 0.28, 0.5022], ["H", "2i", 0.0533, 0.1635, 0.2607], ["H", "2i", 0.24, 0.0731, 0.659], ["H", "2i", 0.3167, 0.1342, 0.8703], ["H", "2i", 0.3176, 0.8926, 0.257], ["H", "2i", 0.3803, 0.9475, 0.8439], ["H", "2i", 0.4383, 0.8252, 0.5325], ["Cl", "2i", 0.177, 0.5057, 0.7524], ["Cl", "2i", 0.3355, 0.524, 0.3783]], "relaxed_in": "r²SCAN+rVV10", "starting_structure": "a measured one from the Crystallography Open Database"}, "values": {"refractive_index_at_long_wavelengths": 1.91, "electronic_permittivity": 3.66, "refractive_index_at_589_nm": 2.11, "refractive_index_at_589_nm_by_polarisation": {"at 48° from a": 1.73, "at 20° from c": 1.99, "at 44° from b": 2.54}, "birefringence_at_long_wavelengths": 0.628, "birefringence_at_589_nm": 0.813, "abbe_number": null, "onset_of_direct_absorption_at_1_per_μm_eV": 2.2, "onset_above_band_gap_eV": 0.11, "onset_of_direct_absorption_at_10_per_μm_eV": 2.86, "direct_absorption_at_589_nm_per_μm": 0.038, "efficiency_of_an_ideal_solar_cell_0.5_μm_thick_by_direct_absorption_percent": 16.4}, "ground_state": {"method": "r²SCAN+rVV10", "program": "dft", "energy_above_hull_meV_per_atom": 272, "magnetic_order": "ferromagnetic", "kind_of_order_is_decided_in_this_method": false}, "notes_on_the_results": {"notes": ["Every transition is moved up by 0.83 eV, which makes the least direct gap 2.10 eV, as in HSE06. That is also its band gap, to within 0.02 eV.", "The transition across r²SCAN+rVV10's least direct gap, at a point near k = (0.32, 0.31, 0.57), is forbidden or nearly so: its Kane energy 2|p|²/m is under 0.01 eV. The first transition at that point whose mean Kane energy is 1 eV or more lies 1.32 eV higher.", "Some polarisation reaches 1 per μm at 2.18 eV, and each has done so by 3.07 eV. But they don't all reach it at once until 4.21 eV.", "Up to 9 eV, the mean ε₂, smoothed by 0.1 eV, has 6 peaks, of which the lowest in energy and the most prominent are 0.53 at 2.3 eV, 3.0 at 3.0 eV, 3.4 at 6.3 eV and 2.2 at 8.1 eV.", "Light of 589 nm lies above the direct gap, so the index there is the real part of a complex one, which we haven't tested and which can change fast with the wavelength. The mean index rises by 0.1292 from 656 to 486 nm, for an Abbe number of 8.6, which doesn't count, since the crystal absorbs at or near those wavelengths.", "Sunlight (AM1.5G) offers 12.7 mA/cm² above the band gap of 2.09 eV, of which a film 500 nm thick on a mirror, with no reflection at its front, absorbs 10.0. With only the radiative loss of a perfect absorber with that gap, a film's efficiency would be 16.4%.", "The remaining notes are on the crystal's structure and ground state.", "Its volume ends 6% smaller than in the measured structure from which it began. The calculation leaves out thermal and zero-point expansion.", "The magnetic order is undecided, since the lowest states are too close to rank with confidence. The spins lie 8.1 Å or more apart and hardly couple, so they would be paramagnetic at all but the lowest temperatures."]}, "run_times": {"this_property": ["HSE06 single point with band energies (51 atoms, 3×3×3 k-mesh, bands at 9 k-points, spin-polarised): 95 s on 32 vCPUs (Intel Xeon).", "r²SCAN+rVV10 single point with independent-particle optics (51 atoms, 80 k-points, 233 bands, k·p interpolation between the k-points, spin-polarised): 72 s on 16 vCPUs (AMD EPYC).", "r²SCAN+rVV10 single point with independent-particle optics (51 atoms, 80 k-points, 1 k-point for the optics, 62 empty bands, spin-polarised): 3.5 min on 16 vCPUs (Intel Xeon).", "Together these used 2.1 vCPU-hours."]}}